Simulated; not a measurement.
{"formula": "AgSnSe", "space_group": "P2_1/c", "property": "relaxed structure and formation energy", "method": {"name": "r²SCAN+rVV10", "program": "dft"}, "notes": ["A learned potential took the relaxation's first steps, and DFT finished it. No distortion of lower symmetry was looked for, except any that an order of spins or orbitals brings, so the crystal may be unstable against one.", "The values with spin–orbit coupling rest on a further run, with no atom moved. All the others leave it out.", "The hull is built from a list of measured and predicted phases of these elements, in the same method. Most of those were relaxed by a learned potential and then loosely by DFT, which in a few left the potential's cell as it was.", "In our tests the cohesive energies of 22 transition metals missed by 0.4 eV per atom on average, and a compound carries its elements' errors in proportion.", "The states at the Fermi level are averaged over about 0.1 eV.", "The formation energy is relative to fcc Ag, grey Sn and trigonal Se.", "Our list of phases has no other structure of this formula, so none was compared."], "values": {"formation_energy_eV_per_atom": -0.206, "energy_above_hull_meV_per_atom": 112, "cohesive_energy_eV_per_atom": 3.32, "band_gap_eV": 0.0, "states_at_fermi_level_per_eV_per_atom": 0.16, "unenhanced_sommerfeld_coefficient_mJ_per_K2_per_mol_of_atoms": 0.38, "density_g_per_cm3": 6.87, "volume_Å3_per_atom": 24.62, "magnetic_order": "none", "formation_energy_with_spin_orbit_eV_per_atom": -0.202, "band_gap_with_spin_orbit_eV": 0.0, "states_at_fermi_level_with_spin_orbit_per_eV_per_atom": 0.16, "dimensions_of_bonding": 3, "is_polar": false, "nearest_neighbours_Å": {"Ag–Se": 2.66, "Sn–Se": 2.7}, "neighbours": {"Ag": "2 Se at 2.66 and 2.69 Å and 3 Sn (1 at 2.76, 1 at 2.78 and 1 at 3.25 Å)", "Sn": "2 Se at 2.70 and 2.72 Å, 3 Ag (1 at 2.76, 1 at 2.78 and 1 at 3.25 Å) and 1 Sn at 3.45 Å", "Se": "2 Ag at 2.66 and 2.69 Å and 2 Sn at 2.70 and 2.72 Å"}, "shortest_distances_of_other_pairs_Å": {"Ag–Ag": 3.51}, "lowest_mixture_of_other_formulas": [{"formula": "SnSe", "space_group": "Pnma", "share_of_atoms": 0.667, "formation_energy_eV_per_atom": -0.478, "structure_is_from": "the Materials Project"}, {"formula": "Ag", "share_of_atoms": 0.333}], "energy_above_that_mixture_meV_per_atom": 112}, "structure": {"cell": {"a": 7.013, "b": 6.925, "c": 7.01, "beta": 119.81}, "sites": [["Ag", "4e", 0.2339, 0.2484, 0.2587], ["Sn", "4e", 0.4004, 0.6128, 0.7488], ["Se", "4e", 0.1496, 0.6203, 0.3025]], "relaxed_in": "r²SCAN+rVV10", "before_relaxation": {"source": "a calculated one from the Alexandria database", "space_group": "P2_1/c", "cell": {"a": 7.045, "b": 6.98, "c": 7.157, "beta": 117.19}, "sites": [["Ag", "4e", 0.2312, 0.247, 0.2719], ["Sn", "4e", 0.4093, 0.615, 0.76], ["Se", "4e", 0.1627, 0.6212, 0.3302]]}}, "notes_on_the_results": {"notes": ["No lower state came from starting with parallel spins.", "Its electrons could fill whole bands, but these overlap the next by at least 0.83 eV."], "on_the_method": {"known_error": "On compounds with a large volume per atom in our tests, it missed measured formation enthalpies by 0.06 eV per atom and volumes by 1.7% on average. Its competing phases and elements may have used any of our builds. Put on one zero, their energies agreed within 0.13 meV per atom in nine of ten, but about one magnetic run in fifty ended in another state."}}, "run_times": {"relaxation_and_ground_state": ["The learned potential PET-MAD, first guess at the structure, which DFT may not use (12 atoms): 17 s on 4 vCPUs (AMD EPYC).", "r²SCAN+rVV10 single point (12 atoms, 32 k-points, spin-polarised): 30 s on 4 vCPUs (Intel Xeon).", "r²SCAN+rVV10 single point, 4 runs (12 atoms): from 11 s (5×5×5 k-mesh, light settings) to 15 s (5×5×5 k-mesh, spin-polarised, light settings) on 16 vCPUs (Intel Xeon), summing to 53 s.", "r²SCAN+rVV10 relaxation (12 atoms, 120 k-points, 7 steps): 29 s on 16 vCPUs (Intel Xeon).", "r²SCAN+rVV10 single point with band energies (12 atoms, 144 k-points, bands at 224 k-points): 40 s on 16 vCPUs (Intel Xeon).", "r²SCAN+rVV10 single point with density of states (12 atoms, 64 k-points, 512-point k-mesh for the density of states): 20 s on 16 vCPUs (Intel Xeon).", "r²SCAN+rVV10+SOC single point with density of states (12 atoms, 64 k-points, 512-point k-mesh for the density of states): 1.9 min on 16 vCPUs (Intel Xeon).", "Together these used 71 vCPU-minutes."]}}